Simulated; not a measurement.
{"formula": "Sr4Cu2Au5", "space_group": "P2/m", "property": "Bader charges", "method": {"name": "r²SCAN, with Bader's analysis of the density", "program": "our DFT code", "known_error": "In our tests on over 100 crystals, our DFT code's and VASP's mean charges of an element differed by 0.01 e in the median, and by about 0.3 e at most, in perchlorates, where our DFT code's match a calculation with all the electrons."}, "notes": ["Sites are numbered by element in the order of the structure's list, and are given only where an element's atoms differ by 0.05 e or more.", "A Bader charge is not an oxidation state: in a salt it's usually smaller, and in an alloy it also counts how the atoms share the space.", "Our own script averages the atoms' charges, and gives any maximum of the density on a bond between two like atoms of a non-metal or metalloid to those atoms.", "Electrons between the atoms, as in an electride, count as an atom's unless the density has a maximum there.", "The values leave out spin–orbit coupling."], "values": {"mean_charges_e": {"Sr": 1.41, "Cu": -0.42, "Au": -0.96}, "charges_of_unlike_sites_e": {"Au1": -0.8, "Au2": -1.01, "Au3": -1.0}, "mean_basin_volumes_Å3": {"Sr": 19.2, "Cu": 21.3, "Au": 31.4}}, "structure": {"cell": {"a": 7.497, "b": 4.24, "c": 8.699, "beta": 91.73}, "sites": [["Sr", "2m", 0.2361, 0, 0.3737], ["Sr", "2m", 0.2746, 0, 0.8671], ["Cu", "2n", 0.4347, 0.5, 0.6223], ["Au", "1b", 0, 0.5, 0], ["Au", "2n", 0.0948, 0.5, 0.6415], ["Au", "2n", 0.3738, 0.5, 0.1289]], "relaxed_in": "r²SCAN", "starting_structure": "a calculated one from the Alexandria database"}, "ground_state": {"method": "r²SCAN", "program": "our DFT code", "energy_above_hull_meV_per_atom": 74, "magnetic_order": "none"}, "run_times": {"this_property": ["Our DFT code, r²SCAN single point with Bader charges (11 atoms, 320 k-points): 16 s on 16 vCPUs (AMD EPYC)."]}}